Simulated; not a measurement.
{"formula": "TaB2", "space_group": "P6/mmm", "property": "the elastic constants, and the bulk, shear and Young's moduli", "method": {"name": "small strains, starting from the crystal as relaxed in AM05", "program": "VASP 6.6.1", "run_in": "AM05", "as_run": ["VASP strained the relaxed crystal, in AM05."], "in_general": "The cell is strained slightly along each independent direction, its atoms are relaxed, and the elastic constants are read from the stresses, in the ground state's own method and magnetic order. The moduli are Hill's means for a dense polycrystal at 0 K. They say how a perfect crystal gives at first, and nothing of when it yields or breaks. Our DFT code, VASP or ABINIT gives the forces and stresses, and our own scripts fit the constants to them. Outside our DFT code they also relax the atoms, and they correct VASP's stress for its cutoff."}, "notes": ["VASP strained the relaxed crystal, in AM05."], "values": {"bulk_modulus_in_GPa": 324, "shear_modulus_in_GPa": 218, "Young's_modulus_in_GPa": 535}, "structure": {"cell": {"a": 3.086, "c": 3.27}, "sites": [["Ta", "1a", 0, 0, 0], ["B", "2d", "1/3", "2/3", 0.5]], "relaxed_in": "AM05", "starting_structure": "a measured one from the Crystallography Open Database"}, "notes_on_the_results": {"notes": ["Elastic constants in GPa (atoms relaxed under strains of about 2%, x along a and y in the plane of a and b): C₁₁ = 637, C₁₂ = 145, C₁₃ = 217, C₃₃ = 491, C₄₄ = 236.", "A polycrystal, by Hill's mean: bulk modulus 324 GPa, shear modulus 218 GPa, Young's modulus 535 GPa, Poisson's ratio 0.22."]}, "run_times": {"this_calculation": ["The learned potential PET-OMat, finite-difference Hessian to precondition DFT's relaxation, 4 runs (3 atoms): 1 to 8 s each on 4 vCPUs (AMD EPYC), summing to 17 s.", "VASP, AM05 relaxation in a fixed cell for the elastic constants, 4 runs (3 atoms, 13,248 k-points): from 25 s (1 step) to 4.7 min (2 steps) on 16 vCPUs, summing to 9.0 min.", "Together these used 2.4 vCPU-hours."]}}